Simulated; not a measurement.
{"material": "amorphous Ta₀.₉Sr₀.₁O₂.₃₅ on 4H-SiC", "family": "amorphous insulators on GaN and silicon carbide", "design": {"channel": "4H-SiC", "host": "Ta", "guest": "Sr", "share": 0.1, "nitrogen": 0}, "what": "one periodic stack of amorphous Ta₀.₉Sr₀.₁O₂.₃₅ and 4H-SiC(0001), with two interfaces", "formula": "Sr3Ta26C120H24O80Si120", "method": "Quenched from the melt with the learned potential PET-MAD, and partly relaxed in r²SCAN with the channel's inner planes held. The barriers use this stack's line-up, HSE06 edges for the channel, and dielectric-dependent PBE0 edges for the vibrating glass. The channel is two mirrored halves, whose backs are capped with hydrogen and face each other across a gap.", "check_against_measurements": {"summary": "Barriers for holes were compared with 18 photoemission values from three groups, mostly of simple oxides on GaN. A change of insulator within one group's values was 0.63 eV off, against 1.03 eV for predicting no change, but among the metal oxides alone it was hardly better than predicting no change. Barriers for electrons failed the same check (1.6 eV off, no better than no change), and oxynitrides, the interface's own dipole and the other properties are unchecked.", "properties": {"barrier for holes": {"bar": "missed, with an error in a change of 0.63 eV, where 0.5 was allowed and predicting no change gives 1.03", "least_change_taken_as_resolved": "0.65 eV"}}, "failed": {"barrier for electrons": "an error in a change of 1.63 eV, against a bar of 0.50 and 1.60 for predicting no change"}}, "known_limit": "Against 12 measured cases on GaN and SiC, ten of this method's conduction edges were within about 0.8 eV, as often high as low. MgO's was about 3 eV too low, and that of an oxide of Al and Ti 1.5 eV too high. So a change in the barrier for electrons between insulators was no better than predicting none.", "caveats": ["By our own rule, a cell is partly crystallised if its cations' strongest Bragg peak is over half a perfect crystal's. Glassy ones have 0.15 to 0.4 of it, and some lie between.", "The hybrid's gaps of these glasses can miss those of real films by about 2 eV either way. Silica's is 9.9 eV against a measured 8.9 (Afanas'ev and Stesmans, 2000), and MgO's barriers on GaN are 2.3 eV for holes and 0.1 for electrons, against a measured 1.2 and 2.8 (Supardan and colleagues, 2019)."], "quench_ps": 13.8, "partly_crystallised": false, "strongest_bragg_peak_of_the_cations": 0.297, "barriers_ev": {"electrons": -0.585, "holes": 3.181}, "r2scan_gap_at_one_k_point_ev": 1.279, "largest_force_left_ev_angstrom": 0.184, "structure_from_learned_potential": {"lattice_angstrom": [[9.228, 5.328, 0.0], [-9.228, 5.328, 0.0], [0.0, 0.0, 47.237]], "sites_fractional": [["Si", 0.001, 0.5023, 0.5783], ["Si", 0.1685, 0.8355, 0.5807], ["Si", 0.0035, 0.0059, 0.5806], ["Si", 0.1677, 0.3353, 0.5804], ["Si", 0.3332, 0.6707, 0.5808], ["Si", 0.3346, 0.1694, 0.5783], ["Si", 0.503, 0.5028, 0.581], ["Si", 0.6676, 0.8367, 0.5811], ["Si", 0.4986, 0.0004, 0.581], ["Si", 0.6677, 0.3379, 0.5811], ["Si", 0.8329, 0.6678, 0.5809], ["Si", 0.8376, 0.17, 0.5811], ["C", 0.1675, 0.6692, 0.5664], ["C", 0.334, 0.0017, 0.5665], ["C", 0.1685, 0.17, 0.5661], ["C", 0.3354, 0.5033, 0.5683], ["C", 0.5012, 0.8356, 0.5672], ["C", 0.5019, 0.3365, 0.5666], ["C", 0.6678, 0.6701, 0.5673], ["C", 0.8344, 0.002, 0.5673], ["C", 0.6679, 0.169, 0.5688], ["C", 0.8336, 0.5022, 0.5666], ["C", 0.0007, 0.8357, 0.5683], ["C", 0.0016, 0.3355, 0.5664], ["Si", 0.167, 0.6673, 0.5268], ["Si", 0.3334, 0.9999, 0.5268], ["Si", 0.1667, 0.1672, 0.5266], ["Si", 0.3338, 0.5007, 0.5275], ["Si", 0.5003, 0.8337, 0.5272], ["Si", 0.5006, 0.3341, 0.5269], ["Si", 0.6668, 0.6674, 0.5273], ["Si", 0.8332, 0.0001, 0.5273], ["Si", 0.6668, 0.167, 0.5278], ["Si", 0.833, 0.5003, 0.5269], ["Si", 0.9999, 0.8336, 0.5276], ["Si", 0.0001, 0.3333, 0.5268], ["C", 0.1667, 0.5, 0.5136], ["C", 0.3333, 0.8333, 0.5136], ["C", 0.1667, 1.0, 0.5136], ["C", 0.3333, 0.3333, 0.5136], ["C", 0.5, 0.6667, 0.5136], ["C", 0.5, 0.1667, 0.5136], ["C", 0.6667, 0.5, 0.5136], ["C", 0.8333, 0.8333, 0.5136], ["C", 0.6667, 1.0, 0.5136], ["C", 0.8333, 0.3333, 0.5136], ["C", 0.0, 0.6667, 0.5136], ["C", 0.0, 0.1667, 0.5136], ["Si", 0.1667, 0.5, 0.4735], ["Si", 0.3333, 0.8333, 0.4735], ["Si", 0.1667, 1.0, 0.4735], ["Si", 0.3333, 0.3333, 0.4735], ["Si", 0.5, 0.6667, 0.4735], ["Si", 0.5, 0.1667, 0.4735], ["Si", 0.6667, 0.5, 0.4735], ["Si", 0.8333, 0.8333, 0.4735], ["Si", 0.6667, 1.0, 0.4735], ["Si", 0.8333, 0.3333, 0.4735], ["Si", 0.0, 0.6667, 0.4735], ["Si", 0.0, 0.1667, 0.4735], ["C", 0.1667, 0.6667, 0.4602], ["C", 0.3333, 0.0, 0.4602], ["C", 0.1667, 0.1667, 0.4602], ["C", 0.3333, 0.5, 0.4602], ["C", 0.5, 0.8333, 0.4602], ["C", 0.5, 0.3333, 0.4602], ["C", 0.6667, 0.6667, 0.4602], ["C", 0.8333, 0.0, 0.4602], ["C", 0.6667, 0.1667, 0.4602], ["C", 0.8333, 0.5, 0.4602], ["C", 0.0, 0.8333, 0.4602], ["C", 0.0, 0.3333, 0.4602], ["Si", 0.1667, 0.6667, 0.4202], ["Si", 0.3333, 0.0, 0.4202], ["Si", 0.1667, 0.1667, 0.4202], ["Si", 0.3333, 0.5, 0.4202], ["Si", 0.5, 0.8333, 0.4202], ["Si", 0.5, 0.3333, 0.4202], ["Si", 0.6667, 0.6667, 0.4202], ["Si", 0.8333, 0.0, 0.4202], ["Si", 0.6667, 0.1667, 0.4202], ["Si", 0.8333, 0.5, 0.4202], ["Si", 0.0, 0.8333, 0.4202], ["Si", 0.0, 0.3333, 0.4202], ["C", 1.0, 0.5, 0.407], ["C", 0.1667, 0.8333, 0.407], ["C", 0.0, 0.0, 0.407], ["C", 0.1667, 0.3333, 0.407], ["C", 0.3333, 0.6667, 0.407], ["C", 0.3333, 0.1667, 0.407], ["C", 0.5, 0.5, 0.407], ["C", 0.6667, 0.8333, 0.407], ["C", 0.5, 1.0, 0.407], ["C", 0.6667, 0.3333, 0.407], ["C", 0.8333, 0.6667, 0.407], ["C", 0.8333, 0.1667, 0.407], ["Si", 1.0, 0.5, 0.3669], ["Si", 0.1667, 0.8333, 0.3669], ["Si", 0.0, 0.0, 0.3669], ["Si", 0.1667, 0.3333, 0.3669], ["Si", 0.3333, 0.6667, 0.3669], ["Si", 0.3333, 0.1667, 0.3669], ["Si", 0.5, 0.5, 0.3669], ["Si", 0.6667, 0.8333, 0.3669], ["Si", 0.5, 1.0, 0.3669], ["Si", 0.6667, 0.3333, 0.3669], ["Si", 0.8333, 0.6667, 0.3669], ["Si", 0.8333, 0.1667, 0.3669], ["C", 0.1667, 0.6667, 0.3536], ["C", 0.3333, 0.0, 0.3536], ["C", 0.1667, 0.1667, 0.3536], ["C", 0.3333, 0.5, 0.3536], ["C", 0.5, 0.8333, 0.3536], ["C", 0.5, 0.3333, 0.3536], ["C", 0.6667, 0.6667, 0.3536], ["C", 0.8333, 0.0, 0.3536], ["C", 0.6667, 0.1667, 0.3536], ["C", 0.8333, 0.5, 0.3536], ["C", 0.0, 0.8333, 0.3536], ["C", 0.0, 0.3333, 0.3536], ["H", 0.1667, 0.6667, 0.3309], ["H", 0.3333, 0.0, 0.3309], ["H", 0.1667, 0.1667, 0.3309], ["H", 0.3333, 0.5, 0.3309], ["H", 0.5, 0.8333, 0.3309], ["H", 0.5, 0.3333, 0.3309], ["H", 0.6667, 0.6667, 0.3309], ["H", 0.8333, 0.0, 0.3309], ["H", 0.6667, 0.1667, 0.3309], ["H", 0.8333, 0.5, 0.3309], ["H", 0.0, 0.8333, 0.3309], ["H", 0.0, 0.3333, 0.3309], ["Si", 0.9991, 0.5043, 0.9987], ["Si", 0.1669, 0.836, 0.0006], ["Si", 0.9979, 0.0022, 0.9998], ["Si", 0.1649, 0.3367, 0.9998], ["Si", 0.3312, 0.6714, 0.9976], ["Si", 0.335, 0.1709, 0.0014], ["Si", 0.4973, 0.5003, 0.9995], ["Si", 0.6654, 0.8378, 0.0013], ["Si", 0.5021, 0.003, 0.0015], ["Si", 0.6677, 0.3376, 0.0002], ["Si", 0.8319, 0.6718, 0.9991], ["Si", 0.8377, 0.1711, 0.9998], ["C", 0.166, 0.6705, 0.0134], ["C", 0.3342, 0.0031, 0.0139], ["C", 0.1663, 0.1685, 0.0129], ["C", 0.3331, 0.503, 0.0122], ["C", 0.4992, 0.8362, 0.0135], ["C", 0.5009, 0.3364, 0.0137], ["C", 0.6638, 0.6678, 0.0129], ["C", 0.8337, 0.003, 0.0141], ["C", 0.6692, 0.171, 0.0127], ["C", 0.8311, 0.5044, 0.0127], ["C", 0.9997, 0.836, 0.0129], ["C", 0.0004, 0.3374, 0.0137], ["Si", 0.1666, 0.6671, 0.0529], ["Si", 0.3332, 0.0, 0.0536], ["Si", 0.1662, 0.1669, 0.0531], ["Si", 0.3331, 0.5008, 0.0526], ["Si", 0.4994, 0.8334, 0.0533], ["Si", 0.5004, 0.3342, 0.0535], ["Si", 0.6659, 0.6663, 0.053], ["Si", 0.8337, 0.0008, 0.0535], ["Si", 0.6676, 0.1677, 0.0532], ["Si", 0.8331, 0.5011, 0.0528], ["Si", 0.9997, 0.8333, 0.0531], ["Si", 0.0003, 0.3343, 0.0531], ["C", 0.1667, 0.5, 0.0665], ["C", 0.3333, 0.8333, 0.0665], ["C", 0.1667, 1.0, 0.0665], ["C", 0.3333, 0.3333, 0.0665], ["C", 0.5, 0.6667, 0.0665], ["C", 0.5, 0.1667, 0.0665], ["C", 0.6667, 0.5, 0.0665], ["C", 0.8333, 0.8333, 0.0665], ["C", 0.6667, 1.0, 0.0665], ["C", 0.8333, 0.3333, 0.0665], ["C", 0.0, 0.6667, 0.0665], ["C", 0.0, 0.1667, 0.0665], ["Si", 0.1667, 0.5, 0.1066], ["Si", 0.3333, 0.8333, 0.1066], ["Si", 0.1667, 1.0, 0.1066], ["Si", 0.3333, 0.3333, 0.1066], ["Si", 0.5, 0.6667, 0.1066], ["Si", 0.5, 0.1667, 0.1066], ["Si", 0.6667, 0.5, 0.1066], ["Si", 0.8333, 0.8333, 0.1066], ["Si", 0.6667, 1.0, 0.1066], ["Si", 0.8333, 0.3333, 0.1066], ["Si", 0.0, 0.6667, 0.1066], ["Si", 0.0, 0.1667, 0.1066], ["C", 0.1667, 0.6667, 0.12], ["C", 0.3333, 0.0, 0.12], ["C", 0.1667, 0.1667, 0.12], ["C", 0.3333, 0.5, 0.12], ["C", 0.5, 0.8333, 0.12], ["C", 0.5, 0.3333, 0.12], ["C", 0.6667, 0.6667, 0.12], ["C", 0.8333, 0.0, 0.12], ["C", 0.6667, 0.1667, 0.12], ["C", 0.8333, 0.5, 0.12], ["C", 0.0, 0.8333, 0.12], ["C", 0.0, 0.3333, 0.12], ["Si", 0.1667, 0.6667, 0.1599], ["Si", 0.3333, 0.0, 0.1599], ["Si", 0.1667, 0.1667, 0.1599], ["Si", 0.3333, 0.5, 0.1599], ["Si", 0.5, 0.8333, 0.1599], ["Si", 0.5, 0.3333, 0.1599], ["Si", 0.6667, 0.6667, 0.1599], ["Si", 0.8333, 0.0, 0.1599], ["Si", 0.6667, 0.1667, 0.1599], ["Si", 0.8333, 0.5, 0.1599], ["Si", 0.0, 0.8333, 0.1599], ["Si", 0.0, 0.3333, 0.1599], ["C", 1.0, 0.5, 0.1731], ["C", 0.1667, 0.8333, 0.1731], ["C", 0.0, 0.0, 0.1731], ["C", 0.1667, 0.3333, 0.1731], ["C", 0.3333, 0.6667, 0.1731], ["C", 0.3333, 0.1667, 0.1731], ["C", 0.5, 0.5, 0.1731], ["C", 0.6667, 0.8333, 0.1731], ["C", 0.5, 1.0, 0.1731], ["C", 0.6667, 0.3333, 0.1731], ["C", 0.8333, 0.6667, 0.1731], ["C", 0.8333, 0.1667, 0.1731], ["Si", 1.0, 0.5, 0.2132], ["Si", 0.1667, 0.8333, 0.2132], ["Si", 0.0, 0.0, 0.2132], ["Si", 0.1667, 0.3333, 0.2132], ["Si", 0.3333, 0.6667, 0.2132], ["Si", 0.3333, 0.1667, 0.2132], ["Si", 0.5, 0.5, 0.2132], ["Si", 0.6667, 0.8333, 0.2132], ["Si", 0.5, 1.0, 0.2132], ["Si", 0.6667, 0.3333, 0.2132], ["Si", 0.8333, 0.6667, 0.2132], ["Si", 0.8333, 0.1667, 0.2132], ["C", 0.1667, 0.6667, 0.2266], ["C", 0.3333, 0.0, 0.2266], ["C", 0.1667, 0.1667, 0.2266], ["C", 0.3333, 0.5, 0.2266], ["C", 0.5, 0.8333, 0.2266], ["C", 0.5, 0.3333, 0.2266], ["C", 0.6667, 0.6667, 0.2266], ["C", 0.8333, 0.0, 0.2266], ["C", 0.6667, 0.1667, 0.2266], ["C", 0.8333, 0.5, 0.2266], ["C", 0.0, 0.8333, 0.2266], ["C", 0.0, 0.3333, 0.2266], ["H", 0.1667, 0.6667, 0.2492], ["H", 0.3333, 0.0, 0.2492], ["H", 0.1667, 0.1667, 0.2492], ["H", 0.3333, 0.5, 0.2492], ["H", 0.5, 0.8333, 0.2492], ["H", 0.5, 0.3333, 0.2492], ["H", 0.6667, 0.6667, 0.2492], ["H", 0.8333, 0.0, 0.2492], ["H", 0.6667, 0.1667, 0.2492], ["H", 0.8333, 0.5, 0.2492], ["H", 0.0, 0.8333, 0.2492], ["H", 0.0, 0.3333, 0.2492], ["O", 0.3352, 0.9102, 0.9118], ["O", 0.6176, 0.1606, 0.8212], ["O", 0.8598, 0.1758, 0.6153], ["Ta", 0.6687, 0.5068, 0.6404], ["O", 0.0718, 0.7029, 0.7633], ["Ta", 0.9997, 0.5038, 0.652], ["O", 0.3804, 0.001, 0.7853], ["O", 0.2694, 0.3807, 0.8389], ["O", 0.6545, 0.3372, 0.9645], ["O", 0.052, 0.76, 0.8186], ["O", 0.7127, 0.9976, 0.8494], ["O", 0.9135, 0.4275, 0.7556], ["O", 0.6844, 0.923, 0.6978], ["O", 0.5402, 0.3924, 0.8232], ["O", 0.3365, 0.1723, 0.6131], ["O", 0.6492, 0.4867, 0.9112], ["Ta", 0.5357, 0.3619, 0.9391], ["Ta", 0.3382, 0.1738, 0.6519], ["O", 0.1325, 0.5352, 0.8362], ["O", 0.8086, 0.6459, 0.7916], ["O", 0.4973, 0.0112, 0.9661], ["O", 0.5905, 0.6098, 0.8594], ["O", 0.9816, 0.997, 0.9651], ["O", 0.3081, 0.2276, 0.7876], ["O", 0.6051, 0.2845, 0.7761], ["O", 0.333, 0.0028, 0.6625], ["O", 0.0068, 0.3503, 0.9154], ["O", 0.725, 0.8402, 0.8031], ["Ta", 0.2948, 0.6927, 0.8608], ["O", 0.183, 0.999, 0.8818], ["O", 0.5203, 0.5029, 0.6154], ["O", 0.0001, 0.5033, 0.6132], ["O", 0.8301, 0.5018, 0.6628], ["O", 0.8616, 0.8463, 0.7566], ["Ta", 0.0091, 0.1748, 0.6398], ["O", 0.8267, 0.6976, 0.9646], ["O", 0.0241, 0.1409, 0.8574], ["O", 0.4958, 0.4765, 0.9643], ["O", 0.015, 0.0305, 0.6146], ["O", 0.598, 0.1717, 0.881], ["Sr", 0.103, 0.1877, 0.7613], ["O", 0.3297, 0.6822, 0.9645], ["O", 0.5101, 0.5782, 0.7902], ["O", 0.5445, 0.6999, 0.738], ["O", 0.3048, 0.7173, 0.7692], ["O", 0.668, 0.3575, 0.6154], ["Ta", 0.2743, 0.8756, 0.7561], ["O", 0.9134, 0.3276, 0.8552], ["Ta", 0.0031, 0.2171, 0.9379], ["O", 0.4235, 0.1798, 0.9172], ["Ta", 0.069, 0.324, 0.8323], ["O", 0.9211, 0.1624, 0.8108], ["O", 0.4002, 0.9029, 0.8582], ["O", 0.1156, 0.6866, 0.8726], ["O", 0.1741, 0.1794, 0.6634], ["O", 0.6619, 0.7328, 0.9144], ["O", 0.3509, 0.1746, 0.9662], ["Sr", 0.5301, 0.902, 0.8038], ["O", 0.85, 0.1723, 0.9656], ["O", 0.1569, 0.3239, 0.6147], ["O", 0.1828, 0.8359, 0.615], ["O", 0.9903, 0.5069, 0.9657], ["Ta", 0.7433, 0.6704, 0.8855], ["O", 0.0224, 0.9813, 0.8055], ["O", 0.3714, 0.1285, 0.8424], ["O", 0.86, 0.8588, 0.8608], ["O", 0.666, 0.8397, 0.6161], ["Ta", 0.6713, 0.8449, 0.6565], ["O", 0.5069, 0.3414, 0.6628], ["Ta", 0.8624, 0.9693, 0.8277], ["O", 0.3275, 0.6867, 0.615], ["O", 0.9288, 0.8178, 0.9086], ["Ta", 0.9802, 0.5975, 0.841], ["Ta", 0.8117, 0.8411, 0.9416], ["O", 0.8585, 0.0086, 0.6587], ["Ta", 0.463, 0.5201, 0.8284], ["O", 0.1377, 0.1732, 0.9148], ["Sr", 0.1499, 0.6133, 0.9284], ["Ta", 0.0255, 0.0249, 0.8897], ["Ta", 0.3479, 0.0054, 0.9452], ["Ta", 0.6693, 0.6811, 0.7644], ["O", 0.3292, 0.6233, 0.8916], ["O", 0.1222, 0.3967, 0.7924], ["O", 0.4162, 0.6779, 0.8319], ["Ta", 0.7772, 0.4549, 0.7752], ["O", 0.4789, 0.9842, 0.6154], ["O", 0.6375, 0.9805, 0.7558], ["O", 0.8693, 0.4597, 0.8108], ["O", 0.168, 0.443, 0.737], ["O", 0.8711, 0.022, 0.9171], ["Ta", 0.1231, 0.5242, 0.7644], ["Ta", 0.3312, 0.8353, 0.6401], ["O", 0.3816, 0.9019, 0.7229], ["O", 0.8169, 0.651, 0.6154], ["Ta", 0.993, 0.8246, 0.7817], ["O", 0.6768, 0.8458, 0.9668], ["O", 0.0054, 0.3383, 0.6624], ["Ta", 0.3822, 0.0507, 0.8772], ["O", 0.1643, 0.6744, 0.663], ["O", 0.1496, 0.96, 0.7558], ["O", 0.6694, 0.6715, 0.6626], ["O", 0.8308, 0.5738, 0.8654], ["Ta", 0.4462, 0.2059, 0.8045], ["O", 0.1833, 0.8634, 0.9651], ["Ta", 0.5513, 0.8721, 0.7256], ["O", 0.1533, 0.3248, 0.9654], ["O", 0.6886, 0.5345, 0.7476], ["O", 0.4826, 0.8253, 0.6615], ["Ta", 0.7186, 0.1734, 0.8526]]}, "structure_after_r2scan": {"lattice_angstrom": [[9.228, 5.328, 0.0], [-9.228, 5.328, 0.0], [0.0, 0.0, 47.237]], "sites_fractional": [["Si", 0.0002, 0.5007, 0.5782], ["Si", 0.1678, 0.8339, 0.5802], ["Si", 0.0016, 0.0036, 0.5802], ["Si", 0.1665, 0.3334, 0.58], ["Si", 0.3328, 0.6691, 0.5803], ["Si", 0.3336, 0.1675, 0.578], ["Si", 0.5021, 0.5008, 0.5805], ["Si", 0.6668, 0.8346, 0.5804], ["Si", 0.4979, 0.9988, 0.5805], ["Si", 0.6669, 0.3358, 0.5804], ["Si", 0.8319, 0.6657, 0.5804], ["Si", 0.8364, 0.1682, 0.5804], ["C", 0.1667, 0.6676, 0.5663], ["C", 0.3334, 0.0004, 0.5664], ["C", 0.1675, 0.168, 0.5661], ["C", 0.3344, 0.5016, 0.5682], ["C", 0.5007, 0.8341, 0.567], ["C", 0.5007, 0.3345, 0.5664], ["C", 0.667, 0.6684, 0.567], ["C", 0.8333, 0.0004, 0.567], ["C", 0.667, 0.1673, 0.5685], ["C", 0.8334, 0.5007, 0.5664], ["C", 0.9999, 0.8342, 0.5683], ["C", 0.0008, 0.3343, 0.5663], ["Si", 0.1668, 0.667, 0.5267], ["Si", 0.3333, 0.9997, 0.5267], ["Si", 0.1665, 0.1668, 0.5266], ["Si", 0.3336, 0.5003, 0.5274], ["Si", 0.5002, 0.8334, 0.5271], ["Si", 0.5003, 0.3338, 0.5267], ["Si", 0.6667, 0.6671, 0.5271], ["Si", 0.8331, 0.9998, 0.5271], ["Si", 0.6666, 0.1666, 0.5275], ["Si", 0.833, 0.5, 0.5267], ["Si", 0.9998, 0.8334, 0.5274], ["Si", 0.0001, 0.3332, 0.5267], ["C", 0.1667, 0.5, 0.5136], ["C", 0.3333, 0.8333, 0.5136], ["C", 0.1667, 1.0, 0.5136], ["C", 0.3333, 0.3333, 0.5136], ["C", 0.5, 0.6667, 0.5136], ["C", 0.5, 0.1667, 0.5136], ["C", 0.6667, 0.5, 0.5136], ["C", 0.8333, 0.8333, 0.5136], ["C", 0.6667, 1.0, 0.5136], ["C", 0.8333, 0.3333, 0.5136], ["C", 0.0, 0.6667, 0.5136], ["C", 0.0, 0.1667, 0.5136], ["Si", 0.1667, 0.5, 0.4735], ["Si", 0.3333, 0.8333, 0.4735], ["Si", 0.1667, 1.0, 0.4735], ["Si", 0.3333, 0.3333, 0.4735], ["Si", 0.5, 0.6667, 0.4735], ["Si", 0.5, 0.1667, 0.4735], ["Si", 0.6667, 0.5, 0.4735], ["Si", 0.8333, 0.8333, 0.4735], ["Si", 0.6667, 1.0, 0.4735], ["Si", 0.8333, 0.3333, 0.4735], ["Si", 0.0, 0.6667, 0.4735], ["Si", 0.0, 0.1667, 0.4735], ["C", 0.1667, 0.6667, 0.4602], ["C", 0.3333, 0.0, 0.4602], ["C", 0.1667, 0.1667, 0.4602], ["C", 0.3333, 0.5, 0.4602], ["C", 0.5, 0.8333, 0.4602], ["C", 0.5, 0.3333, 0.4602], ["C", 0.6667, 0.6667, 0.4602], ["C", 0.8333, 0.0, 0.4602], ["C", 0.6667, 0.1667, 0.4602], ["C", 0.8333, 0.5, 0.4602], ["C", 0.0, 0.8333, 0.4602], ["C", 0.0, 0.3333, 0.4602], ["Si", 0.1667, 0.6667, 0.4202], ["Si", 0.3333, 0.0, 0.4202], ["Si", 0.1667, 0.1667, 0.4202], ["Si", 0.3333, 0.5, 0.4202], ["Si", 0.5, 0.8333, 0.4202], ["Si", 0.5, 0.3333, 0.4202], ["Si", 0.6667, 0.6667, 0.4202], ["Si", 0.8333, 0.0, 0.4202], ["Si", 0.6667, 0.1667, 0.4202], ["Si", 0.8333, 0.5, 0.4202], ["Si", 0.0, 0.8333, 0.4202], ["Si", 0.0, 0.3333, 0.4202], ["C", 1.0, 0.5, 0.407], ["C", 0.1667, 0.8333, 0.407], ["C", 0.0, 0.0, 0.407], ["C", 0.1667, 0.3333, 0.407], ["C", 0.3333, 0.6667, 0.407], ["C", 0.3333, 0.1667, 0.407], ["C", 0.5, 0.5, 0.407], ["C", 0.6667, 0.8333, 0.407], ["C", 0.5, 1.0, 0.407], ["C", 0.6667, 0.3333, 0.407], ["C", 0.8333, 0.6667, 0.407], ["C", 0.8333, 0.1667, 0.407], ["Si", 1.0, 0.5, 0.3669], ["Si", 0.1667, 0.8333, 0.3669], ["Si", 0.0, 0.0, 0.3669], ["Si", 0.1667, 0.3333, 0.3669], ["Si", 0.3333, 0.6667, 0.3669], ["Si", 0.3333, 0.1667, 0.3669], ["Si", 0.5, 0.5, 0.3669], ["Si", 0.6667, 0.8333, 0.3669], ["Si", 0.5, 1.0, 0.3669], ["Si", 0.6667, 0.3333, 0.3669], ["Si", 0.8333, 0.6667, 0.3669], ["Si", 0.8333, 0.1667, 0.3669], ["C", 0.1667, 0.6667, 0.3536], ["C", 0.3333, 0.0, 0.3536], ["C", 0.1667, 0.1667, 0.3536], ["C", 0.3333, 0.5, 0.3536], ["C", 0.5, 0.8333, 0.3536], ["C", 0.5, 0.3333, 0.3536], ["C", 0.6667, 0.6667, 0.3536], ["C", 0.8333, 0.0, 0.3536], ["C", 0.6667, 0.1667, 0.3536], ["C", 0.8333, 0.5, 0.3536], ["C", 0.0, 0.8333, 0.3536], ["C", 0.0, 0.3333, 0.3536], ["H", 0.1667, 0.6667, 0.3309], ["H", 0.3333, 0.0, 0.3309], ["H", 0.1667, 0.1667, 0.3309], ["H", 0.3333, 0.5, 0.3309], ["H", 0.5, 0.8333, 0.3309], ["H", 0.5, 0.3333, 0.3309], ["H", 0.6667, 0.6667, 0.3309], ["H", 0.8333, 0.0, 0.3309], ["H", 0.6667, 0.1667, 0.3309], ["H", 0.8333, 0.5, 0.3309], ["H", 0.0, 0.8333, 0.3309], ["H", 0.0, 0.3333, 0.3309], ["Si", 0.9984, 0.4999, 0.9985], ["Si", 0.1649, 0.8309, 0.001], ["Si", 0.9958, 0.9962, 0.0001], ["Si", 0.1645, 0.3321, 0.9996], ["Si", 0.3313, 0.6676, 0.998], ["Si", 0.3341, 0.1651, 0.0012], ["Si", 0.4963, 0.4949, 0.9996], ["Si", 0.6638, 0.8325, 0.0015], ["Si", 0.5024, 0.9986, 0.002], ["Si", 0.6678, 0.3329, 0.001], ["Si", 0.8307, 0.6662, 1.0], ["Si", 0.8373, 0.1665, 0.9997], ["C", 0.1652, 0.666, 0.0132], ["C", 0.3336, 0.9987, 0.0138], ["C", 0.1656, 0.164, 0.0124], ["C", 0.3323, 0.4988, 0.012], ["C", 0.4988, 0.832, 0.0138], ["C", 0.4999, 0.3315, 0.0137], ["C", 0.6625, 0.6632, 0.013], ["C", 0.8322, 0.9987, 0.0139], ["C", 0.6694, 0.1671, 0.0128], ["C", 0.8313, 0.5002, 0.0129], ["C", 0.9986, 0.8317, 0.0131], ["C", 0.0002, 0.3334, 0.0133], ["Si", 0.1663, 0.6662, 0.0529], ["Si", 0.3332, 0.9994, 0.0537], ["Si", 0.1662, 0.1661, 0.0531], ["Si", 0.3329, 0.5, 0.0526], ["Si", 0.4994, 0.8327, 0.0535], ["Si", 0.5, 0.3334, 0.0536], ["Si", 0.6654, 0.6654, 0.0532], ["Si", 0.8334, 0.0001, 0.0535], ["Si", 0.6679, 0.167, 0.0533], ["Si", 0.8331, 0.5003, 0.053], ["Si", 0.9995, 0.8326, 0.0533], ["Si", 0.0003, 0.3336, 0.0529], ["C", 0.1667, 0.5, 0.0665], ["C", 0.3333, 0.8333, 0.0665], ["C", 0.1667, 1.0, 0.0665], ["C", 0.3333, 0.3333, 0.0665], ["C", 0.5, 0.6667, 0.0665], ["C", 0.5, 0.1667, 0.0665], ["C", 0.6667, 0.5, 0.0665], ["C", 0.8333, 0.8333, 0.0665], ["C", 0.6667, 1.0, 0.0665], ["C", 0.8333, 0.3333, 0.0665], ["C", 0.0, 0.6667, 0.0665], ["C", 0.0, 0.1667, 0.0665], ["Si", 0.1667, 0.5, 0.1066], ["Si", 0.3333, 0.8333, 0.1066], ["Si", 0.1667, 1.0, 0.1066], ["Si", 0.3333, 0.3333, 0.1066], ["Si", 0.5, 0.6667, 0.1066], ["Si", 0.5, 0.1667, 0.1066], ["Si", 0.6667, 0.5, 0.1066], ["Si", 0.8333, 0.8333, 0.1066], ["Si", 0.6667, 1.0, 0.1066], ["Si", 0.8333, 0.3333, 0.1066], ["Si", 0.0, 0.6667, 0.1066], ["Si", 0.0, 0.1667, 0.1066], ["C", 0.1667, 0.6667, 0.12], ["C", 0.3333, 0.0, 0.12], ["C", 0.1667, 0.1667, 0.12], ["C", 0.3333, 0.5, 0.12], ["C", 0.5, 0.8333, 0.12], ["C", 0.5, 0.3333, 0.12], ["C", 0.6667, 0.6667, 0.12], ["C", 0.8333, 0.0, 0.12], ["C", 0.6667, 0.1667, 0.12], ["C", 0.8333, 0.5, 0.12], ["C", 0.0, 0.8333, 0.12], ["C", 0.0, 0.3333, 0.12], ["Si", 0.1667, 0.6667, 0.1599], ["Si", 0.3333, 0.0, 0.1599], ["Si", 0.1667, 0.1667, 0.1599], ["Si", 0.3333, 0.5, 0.1599], ["Si", 0.5, 0.8333, 0.1599], ["Si", 0.5, 0.3333, 0.1599], ["Si", 0.6667, 0.6667, 0.1599], ["Si", 0.8333, 0.0, 0.1599], ["Si", 0.6667, 0.1667, 0.1599], ["Si", 0.8333, 0.5, 0.1599], ["Si", 0.0, 0.8333, 0.1599], ["Si", 0.0, 0.3333, 0.1599], ["C", 1.0, 0.5, 0.1731], ["C", 0.1667, 0.8333, 0.1731], ["C", 0.0, 0.0, 0.1731], ["C", 0.1667, 0.3333, 0.1731], ["C", 0.3333, 0.6667, 0.1731], ["C", 0.3333, 0.1667, 0.1731], ["C", 0.5, 0.5, 0.1731], ["C", 0.6667, 0.8333, 0.1731], ["C", 0.5, 1.0, 0.1731], ["C", 0.6667, 0.3333, 0.1731], ["C", 0.8333, 0.6667, 0.1731], ["C", 0.8333, 0.1667, 0.1731], ["Si", 1.0, 0.5, 0.2132], ["Si", 0.1667, 0.8333, 0.2132], ["Si", 0.0, 0.0, 0.2132], ["Si", 0.1667, 0.3333, 0.2132], ["Si", 0.3333, 0.6667, 0.2132], ["Si", 0.3333, 0.1667, 0.2132], ["Si", 0.5, 0.5, 0.2132], ["Si", 0.6667, 0.8333, 0.2132], ["Si", 0.5, 1.0, 0.2132], ["Si", 0.6667, 0.3333, 0.2132], ["Si", 0.8333, 0.6667, 0.2132], ["Si", 0.8333, 0.1667, 0.2132], ["C", 0.1667, 0.6667, 0.2266], ["C", 0.3333, 0.0, 0.2266], ["C", 0.1667, 0.1667, 0.2266], ["C", 0.3333, 0.5, 0.2266], ["C", 0.5, 0.8333, 0.2266], ["C", 0.5, 0.3333, 0.2266], ["C", 0.6667, 0.6667, 0.2266], ["C", 0.8333, 0.0, 0.2266], ["C", 0.6667, 0.1667, 0.2266], ["C", 0.8333, 0.5, 0.2266], ["C", 0.0, 0.8333, 0.2266], ["C", 0.0, 0.3333, 0.2266], ["H", 0.1667, 0.6667, 0.2492], ["H", 0.3333, 0.0, 0.2492], ["H", 0.1667, 0.1667, 0.2492], ["H", 0.3333, 0.5, 0.2492], ["H", 0.5, 0.8333, 0.2492], ["H", 0.5, 0.3333, 0.2492], ["H", 0.6667, 0.6667, 0.2492], ["H", 0.8333, 0.0, 0.2492], ["H", 0.6667, 0.1667, 0.2492], ["H", 0.8333, 0.5, 0.2492], ["H", 0.0, 0.8333, 0.2492], ["H", 0.0, 0.3333, 0.2492], ["O", 0.3388, 0.8806, 0.9138], ["O", 0.6231, 0.1159, 0.8227], ["O", 0.8579, 0.1728, 0.6147], ["Ta", 0.6675, 0.5015, 0.6396], ["O", 0.0619, 0.6525, 0.7667], ["Ta", 0.9994, 0.5008, 0.6518], ["O", 0.3823, 0.9549, 0.7879], ["O", 0.2761, 0.3407, 0.8397], ["O", 0.6557, 0.3276, 0.965], ["O", 0.037, 0.7122, 0.8217], ["O", 0.706, 0.9462, 0.8537], ["O", 0.9151, 0.3803, 0.754], ["O", 0.6778, 0.8861, 0.7001], ["O", 0.5481, 0.3504, 0.8246], ["O", 0.3345, 0.1683, 0.6129], ["O", 0.6458, 0.4585, 0.9123], ["Ta", 0.5271, 0.3391, 0.941], ["Ta", 0.3355, 0.1689, 0.6516], ["O", 0.145, 0.4981, 0.8355], ["O", 0.8009, 0.5927, 0.7921], ["O", 0.5016, 0.0029, 0.9664], ["O", 0.6016, 0.5715, 0.8603], ["O", 0.9773, 0.9869, 0.9652], ["O", 0.3215, 0.185, 0.7879], ["O", 0.6142, 0.2388, 0.7777], ["O", 0.3318, 0.9986, 0.6622], ["O", 0.0111, 0.3194, 0.9142], ["O", 0.7243, 0.7945, 0.8073], ["Ta", 0.3021, 0.6495, 0.8625], ["O", 0.1912, 0.9686, 0.8833], ["O", 0.5195, 0.4995, 0.6149], ["O", 0.9999, 0.5011, 0.6131], ["O", 0.8296, 0.4991, 0.6622], ["O", 0.8543, 0.7939, 0.7585], ["Ta", 0.0057, 0.1719, 0.6392], ["O", 0.8239, 0.6857, 0.9653], ["O", 0.0314, 0.1077, 0.8598], ["O", 0.494, 0.4645, 0.9641], ["O", 0.0083, 0.0255, 0.6145], ["O", 0.6065, 0.1303, 0.8806], ["Sr", 0.128, 0.1518, 0.7597], ["O", 0.3336, 0.6802, 0.9648], ["O", 0.5106, 0.5309, 0.7911], ["O", 0.5411, 0.6418, 0.7367], ["O", 0.2926, 0.6638, 0.7751], ["O", 0.667, 0.3534, 0.6148], ["Ta", 0.2674, 0.8215, 0.7604], ["O", 0.9213, 0.3091, 0.8569], ["Ta", 0.0037, 0.1919, 0.9389], ["O", 0.4301, 0.1525, 0.9172], ["Ta", 0.0719, 0.2852, 0.8352], ["O", 0.893, 0.1221, 0.8189], ["O", 0.3981, 0.8583, 0.8605], ["O", 0.1187, 0.6365, 0.8738], ["O", 0.1696, 0.1726, 0.6627], ["O", 0.6639, 0.7102, 0.914], ["O", 0.353, 0.1638, 0.9655], ["Sr", 0.5318, 0.857, 0.8066], ["O", 0.851, 0.1634, 0.9651], ["O", 0.1537, 0.3199, 0.6144], ["O", 0.1829, 0.8337, 0.6146], ["O", 0.9893, 0.5001, 0.9654], ["Ta", 0.7484, 0.6361, 0.8882], ["O", 0.0157, 0.9475, 0.8061], ["O", 0.3765, 0.0843, 0.8436], ["O", 0.8693, 0.8221, 0.863], ["O", 0.6655, 0.8356, 0.6155], ["Ta", 0.6694, 0.8388, 0.6556], ["O", 0.5047, 0.3368, 0.6622], ["Ta", 0.8593, 0.9275, 0.831], ["O", 0.3285, 0.6853, 0.6147], ["O", 0.9313, 0.7894, 0.9113], ["Ta", 0.9784, 0.5467, 0.8437], ["Ta", 0.8044, 0.8239, 0.9425], ["O", 0.8497, 0.0099, 0.6595], ["Ta", 0.4709, 0.4781, 0.8299], ["O", 0.1416, 0.1406, 0.9174], ["Sr", 0.1562, 0.5813, 0.9294], ["Ta", 0.0337, 0.991, 0.8924], ["Ta", 0.3477, 0.9849, 0.9459], ["Ta", 0.6645, 0.625, 0.7637], ["O", 0.3344, 0.5773, 0.893], ["O", 0.1078, 0.3249, 0.7945], ["O", 0.4239, 0.6353, 0.8337], ["Ta", 0.7836, 0.4105, 0.7749], ["O", 0.4781, 0.9814, 0.615], ["O", 0.6273, 0.9163, 0.7583], ["O", 0.8898, 0.4224, 0.8092], ["O", 0.1753, 0.4058, 0.7418], ["O", 0.8719, 0.9984, 0.9167], ["Ta", 0.1133, 0.4703, 0.7694], ["Ta", 0.3304, 0.8329, 0.6394], ["O", 0.3668, 0.8398, 0.7267], ["O", 0.815, 0.6473, 0.6149], ["Ta", 0.9851, 0.7794, 0.7851], ["O", 0.6716, 0.8351, 0.9666], ["O", 0.0043, 0.3347, 0.6621], ["Ta", 0.3924, 0.0149, 0.8794], ["O", 0.1661, 0.6709, 0.6624], ["O", 0.1439, 0.9087, 0.7595], ["O", 0.669, 0.6657, 0.6618], ["O", 0.8338, 0.5342, 0.8675], ["Ta", 0.4555, 0.1622, 0.8065], ["O", 0.1781, 0.8547, 0.9655], ["Ta", 0.5422, 0.8166, 0.7271], ["O", 0.1548, 0.3171, 0.9649], ["O", 0.6886, 0.4819, 0.7469], ["O", 0.4856, 0.826, 0.6614], ["Ta", 0.7324, 0.1325, 0.853]]}, "definitions": "The barrier for holes is the channel's valence edge less the insulator's, and that for electrons is the insulator's conduction edge less the channel's. By our own rule, the glass's valence edge passes over one filled level for every 20 anions, which in oxides usually puts it 0.2 to 0.7 eV under the highest, and with nitrogen can put it further. Its conduction edge passes over up to as many empty levels that are spread over fewer than ten atoms.", "run_times": ["r²SCAN and HSE06 on the channel's crystal (8 atoms): 8 s on 16 vCPUs (Intel Xeon).", "melt, quench and vibrations of the glass with PET-MAD, 6 runs (97 atoms): 2,061 to 2,220 s each on 4 vCPUs (AMD EPYC).", "r²SCAN relaxation of the glass in the DFT code, 6 runs (97 atoms): 237 to 556 s each on 16 vCPUs (AMD EPYC, Intel Xeon).", "levels of the glass in the DFT code, once with HSE06 and twice with dielectric-dependent PBE0, 6 runs (97 atoms): 220 to 418 s each on 16 vCPUs (AMD EPYC, Intel Xeon).", "melt and quench of the insulator on the channel with PET-MAD, 10 runs (277 atoms): 1,238 to 3,341 s each on 16 vCPUs (AMD EPYC).", "r²SCAN relaxation of the stack in the DFT code, 10 runs (373 atoms): 263 to 533 s each on 16 vCPUs (AMD EPYC, Intel Xeon)."]}